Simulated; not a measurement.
{"what": "The passage of one Cl atom through graphene with a trivacancy.", "series": ["Non-metal atoms through graphene with a trivacancy (the atom changes)", "Cl atoms through openings in graphene (the opening changes)"], "method": "Plane-wave PAW DFT in VASP 6.6.1, with Gaussian smearing of 0.05 eV, and a correction of the energy for the cell's dipole. Structures, and every value that names no other method, are from r²SCAN+rVV10 on a shifted 2×2 k-mesh, at its own lattice constant. Structures, paths and vibrations are on quicker settings (450 eV, coarser grids and softer datasets), and the values under energies are single points at 500 eV. At each minimum and top the next lower total moment was tried too. So was the next higher, if the free guest and the empty sheet have that much, if moments were opposed, or if the gap for turning a spin was under 1.2 eV. Where a low-lying state had two or more unpaired electrons on separate atoms, one start with those opposed was tried as well. The values of HSE06+D3(BJ), rev-vdW-DF2, RPBE+D3(0) are single points at those structures, from r²SCAN+rVV10's lowest spin state and any of another total within 0.4 eV, and not their own minima or saddles. D3 is added by the library dftd3, with no three-body term. Each value under energies includes the change that r²SCAN+rVV10 gave on a shifted 4×4 k-mesh. The periodic cell is neutral, with one guest, and the sheet free-standing, with no substrate or field. Spin is collinear, with no spin–orbit coupling. Energies are static, with no zero-point or thermal terms, except where they say so.", "search": "The learned potential PET-MAD-S 1.6 proposed the structures: it dropped the atom on up to ten spots of each face (or of one, where they're alike) and put it at 16 random places in the sheet, all within 2.9 Å of the defect's middle, and relaxed 4 ways through, of which 1 had its minima relaxed in DFT. The minima and tops given here were then relaxed in r²SCAN+rVV10, with every atom free and the cell fixed, by our own optimiser. A hop's images were roughly relaxed across it, each with a spring to its proposed place, and its saddle was then converged with no spring. A saddle's order was tested only in the guest's own vibrations. The atom was also dropped into the widest channel in r²SCAN+rVV10 itself, and straight over the potential's best landing if that lay within the sheet and no other drop had reached it. The path is the lowest over all those hops, which may be joined through copies by symmetry. Hops that looked far lower than the highest weren't climbed. No path was tried on which the atom stays behind in place of one of the sheet's, or carries one away, so a lower route may exist.", "lab_check": "This kind missed its only measured barrier: r²SCAN+rVV10 gives 4.2 eV for H through flat graphene, four times the 1.0 eV that one lab infers for it (Sun et al., arXiv:1912.09220), perhaps of another process. H's binding to graphene is within 3% of a value inferred from its lifetime on graphite, and Si's bond in graphene's vacancy within 4% of its imaged length. Six of seven observed sites or moments are right. The exception is H on h-BN, which is seen on B in a thin film, and here rests unbonded. Nothing is checked for the chalcogenides, or for a barrier at a defect.", "known_errors": "The search can miss a lower path or minimum. Two random cases that were searched again, harder and from another seed, gave the same within 1 meV, which is too few to say how often. The cell's size is still untested for atoms. The other functionals are at the main one's lattice constant, so part of their spread is strain. In graphene and h-BN, RPBE gains about 0.8 eV for each Å by which the sheet's bonds lengthen in all, which can be most of a low barrier, and rev-vdW-DF2 a third of that. ", "definitions": "A minimum counts if the guest has pulled none of the sheet's atoms from its place and lies within 3.7 Å of the defect's axis, or else only where no other was found. A landing is the lowest such one that an atom dropped from that side relaxed into, which can lie within the sheet, or any lower one on the paths at over 0.5 Å from the middle on that side, if the way from there has the same top. A barrier is the path's top over that landing, so it leaves out the energy to get away again afterwards. The binding energy is the free atom's and the empty sheet's, less that of the deepest minimum that counts, which needn't lie on the path. A height is over the sheet's middle plane, as that lies about the atom. ", "empty_sheet": {"cell": "C69", "lattice_constant_A": 2.456, "faces_are_alike": true, "widest_straight_channel_radius_to_the_nuclei_A": 1.9, "buckling_A": 0.0, "cell_moment_muB": {"r²SCAN+rVV10": 1.0, "HSE06+D3(BJ)": 1.0, "rev-vdW-DF2": 1.0, "RPBE+D3(0)": 1.0}, "about": "It was relaxed from the lowest form that an earlier search, in our DFT code, had found from starts near the plain cut. One whose atoms have hopped to other sites could be lower.", "largest_move_as_the_opening_relaxed_A": 0.47}, "free_atom_moment_muB": {"r²SCAN+rVV10": 1.0, "HSE06+D3(BJ)": 1.0, "rev-vdW-DF2": 1.0, "RPBE+D3(0)": 1.0}, "outcome": "In r²SCAN+rVV10 the top lies 1.2 eV under the free atom, so the barrier and any rate are only those of moving between two bound sites, and not of getting free. In r²SCAN+rVV10 the opening holds the atom 2.3 eV more tightly than the perfect sheet's face does, so getting away costs more than passing.", "energies": {"barrier_from_above_eV": {"r²SCAN+rVV10": 1.91, "HSE06+D3(BJ)": 1.98, "rev-vdW-DF2": 2.23, "RPBE+D3(0)": 2.59}, "binding_energy_eV": {"r²SCAN+rVV10": 3.15, "HSE06+D3(BJ)": 3.2, "rev-vdW-DF2": 3.42, "RPBE+D3(0)": 3.17}, "top_over_the_free_atom_eV": {"r²SCAN+rVV10": -1.23, "HSE06+D3(BJ)": -1.22, "rev-vdW-DF2": -1.19, "RPBE+D3(0)": -0.58}, "deepest_minimum_over_half_a_molecule_of_Cl₂_eV": {"r²SCAN+rVV10": -1.86, "HSE06+D3(BJ)": -1.88, "rev-vdW-DF2": -2.01, "RPBE+D3(0)": -1.88}, "top_over_half_a_molecule_of_Cl₂_eV": {"r²SCAN+rVV10": 0.06, "HSE06+D3(BJ)": 0.1, "rev-vdW-DF2": 0.22, "RPBE+D3(0)": 0.71}, "deepest_minimum_over_an_adatom_on_the_perfect_sheet_eV": {"r²SCAN+rVV10": -2.26, "HSE06+D3(BJ)": -2.52, "rev-vdW-DF2": -2.36, "RPBE+D3(0)": -2.18}, "top_over_an_adatom_on_the_perfect_sheet_eV": {"r²SCAN+rVV10": -0.35, "HSE06+D3(BJ)": -0.54, "rev-vdW-DF2": -0.13, "RPBE+D3(0)": 0.41}}, "agreement": {"barrier_from_above": "The 4 functionals span 0.68 eV (36% of r²SCAN+rVV10's value), and agree on the sign.", "binding_energy": "The 4 functionals span 0.27 eV (9% of r²SCAN+rVV10's value), and agree on the sign.", "top_over_the_free_atom": "The 4 functionals span 0.65 eV (53% of r²SCAN+rVV10's value), and agree on the sign."}, "the_guest's_vibrations_per_cm": {"about": "Harmonic, and negative where imaginary. The sheet is held still, so the top's lowest, which is taken as the one along the path, can be real. Those under about 100, or 200 for H, are within the noise.", "at_the_landing_from_above": [145, 211, 421], "at_the_top": [-306, 185, 402]}, "what_zero_point_energy_would_add_to_the_barrier_eV": -0.01, "rates": {"about": "Passages a second of an atom at the upper landing, by harmonic transition-state theory with no tunnelling: the prefactor times exp(−barrier/kT). The prefactor has only the guest's own vibrations and zero-point energy, with the sheet held still and soft or imaginary modes taken as at least 50 cm⁻¹, so it's rough, by a factor of ten or more. It leaves out getting away on the far side, and the atom's leaving, pairing or etching the sheet by easier ways.", "at_25_C": {"log10_of_the_prefactor_per_s": 12.7, "log10_of_the_rate_per_s": {"r²SCAN+rVV10": -19.6, "HSE06+D3(BJ)": -20.7, "rev-vdW-DF2": -25.0, "RPBE+D3(0)": -31.0}, "spread_in_decades": 11.5}, "at_400_C": {"log10_of_the_prefactor_per_s": 12.7, "log10_of_the_rate_per_s": {"r²SCAN+rVV10": -1.6, "HSE06+D3(BJ)": -2.1, "rev-vdW-DF2": -4.0, "RPBE+D3(0)": -6.7}, "spread_in_decades": 5.1}}, "landing_from_above": {"height_A": 1.66, "nearest_neighbours_A": {"C": [1.72]}, "moment_in_the_guest's_paw_sphere_muB": 0.0, "guest_bader_charge_e": -0.18, "largest_move_of_a_sheet_atom_A": 0.69, "cell_moment_muB": 0}, "top_of_the_path": {"height_A": 0.72, "nearest_neighbours_A": {"C": [1.74]}, "moment_in_the_guest's_paw_sphere_muB": 0.0, "guest_bader_charge_e": 0.0, "largest_move_of_a_sheet_atom_A": 0.47, "sheet_bonds_opened": ["C–C from 1.83 to 2.71 Å"], "cell_moment_muB": {"r²SCAN+rVV10": 1.0, "HSE06+D3(BJ)": 1.0, "rev-vdW-DF2": 1.0, "RPBE+D3(0)": 1.0}, "largest_opposed_moments_in_the_atoms'_spheres_muB": {"r²SCAN+rVV10": [0.55, -0.13], "HSE06+D3(BJ)": [0.54, -0.1]}, "energy_of_deforming_the_sheet_alone_eV": 1.4}, "path": {"about": "From above to below, in r²SCAN+rVV10 on the quicker settings and the coarser mesh. Energies count from the landing from above, and the images' include the smearing's entropy. Images are only roughly relaxed, on springs, and can lie a few per cent over a saddle. Of two humps in a hop that mirror each other only one was climbed.", "steps": [{"minimum_eV": 0.0, "height_A": 1.66, "nearest_neighbours_A": {"C": [1.72]}}, {"hop": "climbed", "top_eV": 1.92, "images_height_A": [1.66, 1.45, 1.2, 1.0, 0.72, 0.5, 0.25, -0.0], "images_eV": [0.0, 0.13, 0.56, 1.18, 1.92, 1.4, 1.22, 1.18], "images_cell_moment_muB": [0.0, 1.0, 1.0, 1.0, 1.0, 1.0, 1.0, 1.0]}, {"minimum_eV": 1.18, "height_A": -0.0, "nearest_neighbours_A": {"C": [1.79, 1.84, 2.02]}}, {"hop": "a copy of another by symmetry", "top_eV": 1.92, "images_height_A": [0.0, -0.25, -0.5, -0.72, -1.0, -1.2, -1.45, -1.66], "images_eV": [1.18, 1.22, 1.4, 1.92, 1.18, 0.56, 0.13, 0.0], "images_cell_moment_muB": [1.0, 1.0, 1.0, 1.0, 1.0, 1.0, 1.0, 0.0]}, {"minimum_eV": 0.0, "height_A": -1.66, "nearest_neighbours_A": {"C": [1.72]}}], "crosses_this_far_from_the_axis_A": 0.8}, "structures": {"about": "Cartesian positions in Å, from r²SCAN+rVV10, of the guest and then of 24 of the sheet's atoms about its way.", "cell": [[14.737, 0.0, 0.0], [-7.368, 12.762, 0.0], [0.0, 0.0, 14.0]], "empty": ["C -1.23 2.19 0.00", "C 0.00 1.60 0.00", "C -1.24 3.63 0.00", "C 1.39 -1.62 0.00", "C 2.46 -2.60 0.00", "C 2.37 -0.11 0.00", "C 3.69 -0.62 0.00", "C 1.23 2.19 0.00", "C 2.40 1.37 0.00", "C 0.00 4.33 0.00", "C 1.24 3.63 0.00", "C 3.74 -2.02 0.00", "C 3.64 2.16 0.00", "C -4.91 0.12 0.00", "C -3.69 -0.61 0.00", "C -2.44 -4.03 0.00", "C -3.74 -2.02 0.00", "C -2.46 -2.60 0.00", "C -2.38 -0.10 0.00", "C -3.65 2.17 0.00", "C -2.40 1.37 0.00", "C 0.00 -3.87 0.00", "C -1.39 -1.64 0.00", "C 0.00 -2.22 0.00"], "landing_from_above": ["Cl -0.01 0.38 1.86", "C -1.22 2.21 0.30", "C 0.00 1.65 0.69", "C -1.23 3.63 0.08", "C 1.39 -1.64 0.01", "C 2.46 -2.60 -0.04", "C 2.37 -0.10 0.04", "C 3.69 -0.61 -0.03", "C 1.22 2.21 0.30", "C 2.38 1.38 0.15", "C 0.00 4.34 0.06", "C 1.23 3.63 0.08", "C 3.74 -2.02 -0.07", "C 3.64 2.17 0.05", "C -4.91 0.12 -0.04", "C -3.69 -0.61 -0.03", "C -2.44 -4.04 -0.04", "C -3.74 -2.01 -0.06", "C -2.46 -2.60 -0.04", "C -2.38 -0.09 0.05", "C -3.64 2.17 0.05", "C -2.39 1.38 0.15", "C 0.00 -3.88 -0.01", "C -1.38 -1.66 0.01", "C 0.00 -2.25 0.01"], "top_of_the_path": ["Cl -0.54 0.02 0.83", "C -1.31 2.37 0.23", "C -0.14 1.66 0.41", "C -1.27 3.75 0.05", "C 1.44 -1.77 -0.08", "C 2.52 -2.66 -0.10", "C 2.36 -0.15 0.00", "C 3.69 -0.64 -0.03", "C 1.15 2.17 0.19", "C 2.33 1.33 0.07", "C -0.01 4.39 0.05", "C 1.19 3.62 0.09", "C 3.78 -2.04 -0.07", "C 3.59 2.14 0.02", "C -4.90 0.17 0.12", "C -3.65 -0.55 0.17", "C -2.43 -4.11 -0.01", "C -3.64 -1.97 0.11", "C -2.40 -2.68 0.04", "C -2.52 0.28 0.17", "C -3.75 2.33 0.04", "C -2.52 1.65 0.17", "C 0.06 -4.02 -0.12", "C -1.17 -2.06 -0.02", "C 0.13 -2.52 -0.10"]}, "run_times": ["r²SCAN+rVV10 relaxations of the perfect sheet's unit in VASP, at eight lattice constants (2 atoms): 292 s on 8 vCPUs (AMD EPYC).", "r²SCAN+rVV10 relaxation in VASP, with any trials of other spin states, 5 runs (69 to 70 atoms): 1,242 to 9,869 s each on 16 vCPUs (AMD EPYC).", "a search for resting places and paths, by the learned potential PET-MAD-S 1.6 (70 atoms): 255 s on 8 vCPUs (AMD EPYC).", "r²SCAN+rVV10 relaxation of one image across its path, in VASP, 16 runs (70 atoms): 622 to 4,509 s each on 16 vCPUs (AMD EPYC, Intel Xeon).", "r²SCAN+rVV10 search for a saddle in VASP, which didn't settle, 2 runs (70 atoms): 23,594 to 25,452 s each on 16 vCPUs (AMD EPYC).", "r²SCAN+rVV10 search for a saddle in VASP, with the guest's vibrations and any trials of other spin states there (70 atoms): 5,028 s on 16 vCPUs (AMD EPYC).", "single points in VASP, with any trials of other spin states, by r²SCAN+rVV10, rev-vdW-DF2, RPBE+D3(0), 3 runs (69 to 70 atoms): 4,642 to 9,895 s each on 16 vCPUs (AMD EPYC).", "single points in VASP, with any trials of other spin states, by r²SCAN+rVV10, HSE06+D3(BJ), 3 runs (69 to 70 atoms): 3,256 to 7,857 s each on 32 vCPUs (AMD EPYC, Intel Xeon).", "single points in VASP, with any trials of other spin states, by r²SCAN+rVV10 (69 atoms): 4,292 s on 16 vCPUs (Intel Xeon).", "the guest's vibrations by finite differences, in r²SCAN+rVV10, in VASP (70 atoms): 881 s on 16 vCPUs (AMD EPYC).", "single points in VASP, with any trials of other spin states, by r²SCAN+rVV10, rev-vdW-DF2, RPBE+D3(0), 2 runs (1 to 2 atoms): 192 to 544 s each on 8 vCPUs (AMD EPYC).", "single points in VASP, with any trials of other spin states, by r²SCAN+rVV10, HSE06+D3(BJ), 2 runs (1 to 2 atoms): 138 to 360 s each on 8 vCPUs (AMD EPYC, Intel Xeon).", "single points in VASP, with any trials of other spin states, by r²SCAN+rVV10 (1 atoms): 139 s on 8 vCPUs (AMD EPYC).", "r²SCAN+rVV10 relaxation in VASP, with any trials of other spin states (2 atoms): 203 s on 8 vCPUs (Intel Xeon)."]}